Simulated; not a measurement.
{"material": "amorphous Si₄O₅N₂", "defect": "Pt in place of Si", "method": "These results are calculated by density functional theory, in the hybrid HSE06 unless a key names another functional. The film is modelled by 6 periodic cells, with no surface, which were chosen from 32 for a low energy, a wide gap and few dangling bonds. First learned NEP potentials quenched them from the melt at about 4 K/ps and a chosen density, with springs against gas molecules, and the learned PET-MAD-S 1.6 annealed those. r²SCAN then aged each by keeping whichever of over 100 local disturbances lowered it, and r²SCAN+rVV10 relaxed it to zero stress. Plain r²SCAN then relaxed its atoms once more. Each site is a random Si atom of a cell. The film only relaxes about the defect, and isn't melted or annealed with it, so an impurity that was there during growth may be bonded otherwise. Our plane-wave PAW DFT code relaxed each charge at fixed volume and spin, first in r²SCAN (500 eV) from distorted starts and from the neighbouring charges' structures, and then in HSE06 (450 eV) from the best of those, at the k-point (¼, ¼, ¼), with Γ too for the band edges. Spin–orbit coupling and zero-point motion are left out. Charged cells have Kumagai and Oba's correction, and vertical levels that of Gake et al., both in our own code, with the film's dielectric constants from perturbation theory in r²SCAN, at Γ in one to three of its cells.", "known_error": "In our tests, mostly on vacancies, H and main-group guests in oxides and nitrides, a site's thermodynamic level in HSE06 moved by 0.05 eV in VASP at the same structures (root mean square), by 0.2 in a cell four times as large, and by 0.2 with 60% more starts, which moved a mean of six sites by 0.1. Most hardly moved, and a few by 1 eV or more. Those starts moved HSE06's vertical levels by 0.4 eV, and formation energies in both HSE06 and r²SCAN by 0.2, apart from two sites in Si₃N₄. Where we compared them, HSE06's gaps of such cells lay from about 1.5 eV under measured ones (SiO₂ and AlN) to about 1 over (Nb₂O₅), so whether a level near an edge is in a real film's gap isn't settled.", "check_against_measurements": "We found no measured level of an identified defect in an amorphous nitride. In HSE06, eleven vertical levels in amorphous oxides were 0.9 eV from measured absorption, photoemission and detrapping energies (root mean square), which misses our bar of 0.6, though an absorption also has the attraction that these leave out. The error in a change was 1.2 eV, against 2.1 for predicting none. HSE06's thermodynamic levels in two silicate glasses failed against redox potentials in melts: under 80% of pairs were in order, and changes were worse than predicting none. A melt compensates each charge and these cells don't, and the errors follow the defect's charge, by about 1 eV for each unit.", "warnings": ["Some of these results are doubtful; see the notes after them."], "definitions": "A level is the Fermi level at which two relaxed charges are equal in energy, whatever barrier lies between them. A vertical level keeps the atoms of its first charge, and has no attraction between electron and hole. Each method's edges are its own highest filled and lowest empty levels of the same cell with nothing added. They can be tail states, and they and the film's own traps can lie on the miscoordinated atoms that a fast quench leaves. U is the level at which a charge gains an electron less that at which it loses one. It is given only at sites where every carrier is on or beside the defect, and the spin on the Pt changes in both steps with no bond between anions made or broken, so its mean needn't be the difference of the mean levels. A carrier counts as spread if under about half of it lies in a sphere of 15 atoms' volume. So small a cell can't hold a shallow, hydrogen-like state. A state with no unpaired electron is spin-restricted. Each method has its own state of each charge, which is the lowest that it found, except that one with a spread carrier has to be 0.7 eV lower to count, and one with a carrier trapped elsewhere 0.5 eV. Charges that weren't tried can be lower, as the film itself can trap further carriers. A bond is any contact within 0.45 Å of the covalent radii's sum that no third atom bridges at over 80°. Formation energies have the Fermi level at the method's own valence edge, and exchange atoms with fcc Pt and Si. They leave out what the glass itself gained, where undoing the defect shows a gain. If the Pt held all the change, its formal valence would be the charge plus 4. An atom's spin or share is that in its Voronoi cell.", "charges_tried": ["+1", "0", "−1", "−2"], "charges_left_out_as_too_large_for_the_cell": ["−3", "−4"], "site": "3 of 6", "place_angstrom": [7.14, 3.5, 1.34], "bonds_of_the_Si_that_was_there_in_r2scan": "O at 1.63, O at 1.66, N at 1.69, N at 1.73 Å", "the_host_cells_atoms_by_number_of_bonds_in_r2scan": {"N": {"2": 1, "3": 19}, "O": {"2": 49, "3": 1}, "Si": {"4": 40}}, "structure_before_relaxing_made_from_the_r2scan_host": {"lattice_angstrom": [[11.6, 0.267, -0.137], [0.267, 11.379, 0.111], [-0.137, 0.111, 11.269]], "positions_angstrom": {"N1": [10.66, 8.31, 9.76], "N2": [6.32, 10.65, 8.86], "N3": [9.03, 11.58, 1.66], "N4": [0.38, 2.73, 5.43], "N5": [5.75, 4.04, 0.46], "N6": [9.39, 2.13, 3.01], "N7": [0.46, 5.58, 5.05], "N8": [8.71, 9.1, 3.46], "N9": [8.63, 5.84, 7.69], "N10": [0.14, 0.65, 1.58], "N11": [6.67, 2.21, 2.33], "N12": [10.75, 4.31, 6.97], "N13": [6.75, 9.85, 6.01], "N14": [4.08, 11.04, 10.7], "N15": [3.14, 1.03, 8.37], "N16": [11.04, 7.17, 7.24], "N17": [11.23, 8.55, 4.75], "N18": [7.51, 11.49, 4.0], "N19": [1.23, 5.93, 2.29], "N20": [3.11, 2.29, 5.88], "O21": [8.53, 3.52, 9.01], "O22": [10.58, 6.41, 0.52], "O23": [11.06, 1.41, 7.45], "O24": [10.73, 4.4, 2.2], "O25": [3.9, 9.74, 8.29], "O26": [10.17, 6.84, 2.97], "O27": [8.75, 8.47, 7.62], "O28": [2.94, 11.08, 1.73], "O29": [3.9, 3.63, 8.17], "O30": [2.16, 3.85, 3.79], "O31": [10.66, 10.77, 3.22], "O32": [3.96, 5.94, 7.03], "O33": [4.07, 2.56, 1.99], "O34": [8.33, 3.08, 0.31], "O35": [1.47, 10.13, 3.6], "O36": [3.3, 7.2, 0.8], "O37": [1.34, 1.04, 10.48], "O38": [1.55, 10.59, 7.69], "O39": [4.62, 1.1, 4.02], "O40": [4.81, 9.13, 1.45], "O41": [5.85, 6.69, 0.59], "O42": [3.05, 4.59, 0.67], "O43": [1.83, 1.27, 3.64], "O44": [1.87, 7.54, 6.35], "O45": [5.56, 0.97, 6.52], "O46": [10.76, 10.06, 7.71], "O47": [6.25, 8.66, 4.02], "O48": [3.63, 11.07, 6.06], "O49": [3.56, 2.44, 10.71], "O50": [9.65, 4.41, 4.5], "O51": [1.16, 6.38, 10.83], "O52": [8.02, 4.45, 2.36], "O53": [11.61, 11.2, 5.51], "O54": [8.81, 10.16, 10.03], "O55": [7.75, 1.23, 9.98], "O56": [11.31, 10.87, 10.62], "O57": [6.25, 4.62, 7.84], "O58": [5.22, 0.18, 1.65], "O59": [1.4, 2.96, 7.97], "O60": [4.95, 8.57, 10.26], "O61": [7.26, 5.57, 10.06], "O62": [10.77, 5.58, 9.39], "O63": [6.6, 7.23, 6.44], "O64": [3.04, 6.22, 4.48], "O65": [4.67, 5.67, 9.63], "O66": [4.3, 8.2, 5.75], "O67": [10.1, 9.19, 1.02], "O68": [8.22, 11.56, 7.68], "O69": [10.29, 2.01, 10.48], "O70": [8.93, 7.15, 5.3], "Si71": [2.94, 1.07, 10.08], "Si72": [4.12, 3.39, 0.61], "Si73": [5.16, 1.51, 2.57], "Si74": [10.22, 0.91, 2.2], "Si75": [3.32, 6.95, 5.93], "Si76": [3.11, 10.95, 7.59], "Si77": [11.1, 5.98, 1.97], "Si78": [7.33, 9.91, 4.32], "Si79": [1.48, 0.11, 2.59], "Si80": [4.7, 5.01, 8.13], "Si81": [7.89, 1.13, 2.8], "Si82": [7.65, 4.85, 8.64], "Si83": [8.73, 2.47, 10.25], "Si84": [4.25, 1.02, 5.56], "Si85": [11.66, 11.25, 7.12], "Si86": [5.82, 5.58, 10.8], "Si87": [10.34, 5.67, 7.84], "Si88": [4.74, 7.85, 0.46], "Si89": [5.88, 8.44, 5.6], "Si90": [10.32, 8.54, 8.07], "Si91": [9.41, 10.02, 2.23], "Si92": [8.19, 7.19, 6.76], "Si93": [10.2, 9.68, 10.7], "Si94": [9.71, 7.88, 4.1], "Si95": [9.41, 3.85, 3.0], "Si96": [1.88, 2.52, 4.67], "Si97": [2.24, 5.98, 0.85], "Si98": [0.07, 2.6, 7.14], "Si99": [2.92, 2.53, 7.57], "Si100": [11.06, 4.46, 5.28], "Si101": [11.49, 0.99, 10.96], "Si102": [11.18, 6.78, 10.39], "Si103": [1.76, 5.41, 3.88], "Si104": [6.72, 11.09, 7.17], "Si105": [0.36, 7.08, 5.94], "Si106": [4.88, 10.02, 9.55], "Si107": [7.88, 11.23, 9.26], "Si108": [11.73, 10.12, 4.33], "Si109": [4.36, 10.63, 1.11], "Pt110": [7.14, 3.5, 1.34]}}, "gap_in_hse06_ev": 5.06, "gap_in_r2scan_ev": 4.09, "levels": [{"charges": "+1/0", "above_valence_edge_in_hse06_ev": -0.85, "below_conduction_edge_in_hse06_ev": 5.92, "above_valence_edge_in_r2scan_ev": -1.14, "notes_on_hse06": ["Here it lies below the valence edge, so charge +1 is at best metastable."]}, {"charges": "0/−1", "above_valence_edge_in_hse06_ev": 1.26, "below_conduction_edge_in_hse06_ev": 3.81, "above_valence_edge_in_r2scan_ev": 0.53}, {"charges": "−1/−2", "above_valence_edge_in_hse06_ev": 2.14, "below_conduction_edge_in_hse06_ev": 2.92, "above_valence_edge_in_r2scan_ev": 1.66}], "vertical_levels": [{"from_charge": "+1", "to_charge": "0", "above_valence_edge_in_hse06_ev": -0.05, "below_conduction_edge_in_hse06_ev": 5.11, "notes_on_hse06": ["Here it lies within the valence band."]}, {"from_charge": "0", "to_charge": "+1", "above_valence_edge_in_hse06_ev": -1.39, "below_conduction_edge_in_hse06_ev": 6.45, "notes_on_hse06": ["Here it lies within the valence band."]}, {"from_charge": "0", "to_charge": "−1", "above_valence_edge_in_hse06_ev": 2.51, "below_conduction_edge_in_hse06_ev": 2.56}, {"from_charge": "−1", "to_charge": "−2", "above_valence_edge_in_hse06_ev": 3.09, "below_conduction_edge_in_hse06_ev": 1.97}, {"from_charge": "−2", "to_charge": "−1", "above_valence_edge_in_hse06_ev": 1.32, "below_conduction_edge_in_hse06_ev": 3.74}], "u_by_charge_in_hse06_ev": {"0": 2.11, "−1": 0.88}, "states_in_hse06": [{"charge": "+1", "unpaired_electrons": 1, "carriers": "on or beside the defect", "formation_energy_in_r2scan_ev": 8.71, "correction_included_in_hse06_ev": 0.6, "bonds_of_the_added_Pt": "N at 1.84, N at 1.90, O at 1.92, O at 2.02 Å", "atoms_with_most_spin": [{"atom": "N5", "spin": 0.55, "from_the_added_atom_angstrom": 1.9, "bonds": "Si at 1.77, Si at 1.80, Pt at 1.90 Å"}, {"atom": "Pt110", "spin": 0.24}], "other_minima": [{"uncorrected_energy_over_this_in_hse06_ev": -0.2, "unpaired_electrons": 1, "carriers": "some trapped elsewhere in the film"}, {"uncorrected_energy_over_this_in_hse06_ev": -0.19, "unpaired_electrons": 3, "carriers": "some trapped elsewhere in the film"}, {"uncorrected_energy_over_this_in_hse06_ev": -0.11, "unpaired_electrons": 1, "carriers": "some trapped elsewhere in the film"}, {"uncorrected_energy_over_this_in_hse06_ev": 0.47, "unpaired_electrons": 3, "carriers": "some trapped elsewhere in the film"}, {"uncorrected_energy_over_this_in_hse06_ev": 0.53, "unpaired_electrons": 3}], "unpaired_electrons_tried_in_either_method": [1, 3, 5], "starts": {"HSE06": 9, "r²SCAN": 28}, "largest_force_ev_per_angstrom": 0.044, "relaxed_positions_of_atoms_that_moved_over_0.15_angstrom": {"N3": [9.21, 11.64, 1.87], "N5": [5.51, 4.11, 0.3], "N6": [9.4, 2.31, 3.07], "N8": [8.89, 9.36, 3.66], "N10": [0.07, 0.83, 1.41], "N11": [6.66, 2.19, 2.73], "N17": [11.41, 8.56, 4.86], "N18": [7.25, 11.48, 3.77], "O21": [8.64, 3.51, 9.16], "O23": [10.98, 1.4, 7.21], "O24": [10.6, 4.57, 2.28], "O25": [3.72, 9.69, 8.4], "O26": [10.18, 7.05, 2.98], "O30": [2.3, 4.01, 3.87], "O31": [11.13, 9.99, 2.7], "O32": [4.12, 5.81, 6.85], "O33": [4.4, 2.93, 2.04], "O34": [9.36, 2.6, 0.46], "O35": [1.57, 10.5, 3.78], "O37": [1.34, 0.67, 10.32], "O38": [1.48, 10.66, 7.3], "O39": [4.37, 0.86, 3.98], "O42": [2.83, 4.56, 0.57], "O43": [1.8, 1.6, 3.36], "O44": [1.98, 7.43, 6.53], "O48": [3.75, 10.93, 6.13], "O49": [3.34, 2.33, 10.8], "O50": [9.62, 4.53, 4.62], "O51": [1.11, 6.53, 10.84], "O52": [7.87, 4.61, 2.61], "O53": [11.21, 11.16, 5.27], "O54": [8.81, 10.25, 9.85], "O56": [11.28, 10.57, 10.89], "O57": [6.34, 4.47, 7.87], "O64": [3.04, 6.41, 4.42], "O65": [4.73, 5.7, 9.48], "O67": [9.51, 9.12, 0.88], "O68": [8.12, 11.7, 7.66], "O69": [10.43, 1.57, 9.93], "Si72": [3.88, 3.37, 0.57], "Si73": [5.59, 0.86, 2.98], "Si74": [10.05, 1.61, 1.6], "Si79": [1.39, 0.3, 2.52], "Si80": [4.77, 4.92, 8.02], "Si81": [8.09, 1.19, 2.91], "Si83": [8.99, 2.3, 10.17], "Si85": [11.53, 11.25, 6.86], "Si86": [5.84, 5.67, 10.66], "Si91": [9.59, 10.02, 2.22], "Si93": [10.0, 9.59, 10.7], "Si94": [9.85, 8.03, 4.21], "Si95": [9.31, 4.02, 3.12], "Si101": [11.51, 0.73, 10.84], "Si108": [11.79, 10.1, 4.18], "Pt110": [6.21, 3.84, 2.05]}}, {"charge": "0", "unpaired_electrons": 0, "carriers": "on or beside the defect", "lowest_of_the_charges_tried_at_fermi_levels": "below 1.26 eV", "formation_energy_in_r2scan_ev": 7.57, "bonds_of_the_added_Pt": "N at 1.84, N at 1.95, O at 1.96, O at 2.01 Å", "other_minima": [{"uncorrected_energy_over_this_in_hse06_ev": 0.17, "unpaired_electrons": 2, "carriers": "some trapped elsewhere in the film"}, {"uncorrected_energy_over_this_in_hse06_ev": 0.74, "unpaired_electrons": 2}, {"uncorrected_energy_over_this_in_hse06_ev": 0.95, "unpaired_electrons": 0}], "unpaired_electrons_tried_in_either_method": [0, 2, 4], "starts": {"HSE06": 4, "r²SCAN": 26}, "largest_force_ev_per_angstrom": 0.049, "relaxed_positions_of_atoms_that_moved_over_0.15_angstrom": {"N1": [10.51, 8.27, 9.74], "N3": [9.2, 11.65, 1.89], "N5": [5.5, 4.05, 0.23], "N6": [9.42, 2.31, 3.08], "N8": [8.88, 9.35, 3.67], "N10": [0.07, 0.82, 1.41], "N11": [6.68, 2.2, 2.76], "N17": [11.41, 8.56, 4.87], "N18": [7.25, 11.47, 3.79], "O21": [8.64, 3.53, 9.18], "O23": [10.98, 1.41, 7.21], "O24": [10.62, 4.57, 2.3], "O25": [3.72, 9.71, 8.4], "O26": [10.19, 7.06, 2.98], "O30": [2.29, 4.01, 3.87], "O31": [11.12, 9.98, 2.7], "O32": [4.12, 5.81, 6.87], "O33": [4.39, 2.9, 2.01], "O34": [9.38, 2.59, 0.47], "O35": [1.57, 10.49, 3.77], "O37": [1.34, 0.64, 10.31], "O38": [1.48, 10.66, 7.3], "O39": [4.38, 0.87, 3.97], "O42": [2.77, 4.53, 0.57], "O43": [1.8, 1.58, 3.38], "O44": [1.98, 7.42, 6.54], "O48": [3.73, 10.94, 6.12], "O49": [3.29, 2.35, 10.79], "O50": [9.62, 4.53, 4.61], "O51": [1.11, 6.55, 10.84], "O52": [7.89, 4.63, 2.57], "O53": [11.21, 11.16, 5.27], "O54": [8.79, 10.24, 9.85], "O56": [11.25, 10.58, 10.89], "O57": [6.34, 4.48, 7.88], "O64": [3.03, 6.4, 4.43], "O65": [4.73, 5.72, 9.49], "O67": [9.49, 9.13, 0.89], "O68": [8.12, 11.7, 7.65], "O69": [10.43, 1.58, 9.93], "Si72": [3.92, 3.4, 0.53], "Si73": [5.61, 0.89, 2.97], "Si74": [10.05, 1.61, 1.62], "Si79": [1.4, 0.3, 2.51], "Si81": [8.09, 1.21, 2.94], "Si83": [8.99, 2.31, 10.19], "Si85": [11.53, 11.25, 6.86], "Si91": [9.58, 10.03, 2.23], "Si93": [9.98, 9.59, 10.7], "Si94": [9.85, 8.02, 4.21], "Si95": [9.29, 4.03, 3.1], "Si101": [11.5, 0.73, 10.84], "Si108": [11.79, 10.09, 4.17], "Pt110": [6.19, 3.82, 2.03]}}, {"charge": "−1", "unpaired_electrons": 1, "carriers": "on or beside the defect", "lowest_of_the_charges_tried_at_fermi_levels": "above 1.26 eV and below 2.14 eV", "formation_energy_in_r2scan_ev": 8.11, "correction_included_in_hse06_ev": 0.07, "bonds_of_the_added_Pt": "N at 1.87, O at 1.93, N at 2.02 Å", "atoms_with_most_spin": [{"atom": "Pt110", "spin": 0.47}, {"atom": "N11", "spin": 0.32, "from_the_added_atom_angstrom": 1.9, "bonds": "Si at 1.73, Si at 1.78, Pt at 1.87 Å"}], "other_minima": [{"uncorrected_energy_over_this_in_hse06_ev": 0.16, "unpaired_electrons": 1}], "unpaired_electrons_tried_in_either_method": [1, 3], "starts": {"HSE06": 2, "r²SCAN": 24}, "largest_force_ev_per_angstrom": 0.031, "relaxed_positions_of_atoms_that_moved_over_0.15_angstrom": {"N1": [10.49, 8.27, 9.8], "N3": [9.15, 11.67, 1.85], "N5": [5.4, 3.96, 0.15], "N6": [9.31, 2.32, 3.08], "N8": [8.85, 9.37, 3.69], "N10": [0.03, 0.84, 1.44], "N12": [10.9, 4.32, 7.08], "N17": [11.39, 8.57, 4.89], "N18": [7.35, 11.65, 3.99], "O21": [8.63, 3.52, 9.15], "O23": [11.11, 1.37, 7.29], "O24": [10.55, 4.58, 2.4], "O26": [10.19, 7.09, 3.01], "O28": [2.79, 11.1, 1.68], "O30": [2.29, 3.99, 3.88], "O31": [11.08, 10.04, 2.73], "O32": [4.12, 5.77, 6.75], "O33": [3.96, 2.46, 1.81], "O34": [9.39, 2.65, 0.47], "O35": [1.54, 10.48, 3.8], "O36": [3.31, 7.04, 0.77], "O37": [1.29, 0.61, 10.3], "O38": [1.57, 10.6, 7.15], "O39": [4.53, 1.24, 3.96], "O40": [4.65, 9.06, 1.42], "O41": [5.81, 6.59, 0.48], "O42": [2.72, 4.46, 0.62], "O43": [1.77, 1.55, 3.43], "O44": [2.0, 7.44, 6.51], "O48": [3.85, 11.0, 6.0], "O49": [3.21, 2.38, 10.58], "O50": [9.7, 4.47, 4.78], "O51": [1.06, 6.5, 10.87], "O52": [7.83, 4.67, 3.1], "O53": [11.19, 11.17, 5.31], "O54": [8.78, 10.25, 9.89], "O56": [11.24, 10.57, 10.93], "O57": [6.36, 4.5, 7.79], "O64": [3.03, 6.42, 4.38], "O65": [4.68, 5.75, 9.35], "O67": [9.48, 9.13, 0.94], "O68": [8.14, 11.73, 7.72], "O69": [10.4, 1.56, 9.94], "Si71": [2.85, 0.92, 9.99], "Si72": [3.86, 3.32, 0.45], "Si74": [9.99, 1.63, 1.65], "Si76": [3.12, 10.88, 7.44], "Si77": [11.02, 6.09, 2.07], "Si78": [7.37, 10.05, 4.36], "Si79": [1.35, 0.28, 2.53], "Si80": [4.79, 4.92, 7.95], "Si83": [8.98, 2.33, 10.21], "Si85": [11.6, 11.23, 6.88], "Si86": [5.69, 5.5, 10.62], "Si93": [9.96, 9.59, 10.76], "Si94": [9.82, 8.06, 4.23], "Si95": [9.28, 4.02, 3.3], "Si100": [11.17, 4.53, 5.4], "Si101": [11.47, 0.73, 10.87], "Si105": [0.47, 7.1, 6.06], "Pt110": [6.64, 4.04, 1.74]}}, {"charge": "−2", "unpaired_electrons": 0, "carriers": "on or beside the defect", "lowest_of_the_charges_tried_at_fermi_levels": "above 2.14 eV", "formation_energy_in_r2scan_ev": 9.77, "correction_included_in_hse06_ev": 0.83, "bonds_of_the_added_Pt": "O at 1.96, N at 1.97, N at 2.06 Å", "unpaired_electrons_tried_in_either_method": [0, 2], "starts": {"HSE06": 1, "r²SCAN": 13}, "largest_force_ev_per_angstrom": 0.036, "relaxed_positions_of_atoms_that_moved_over_0.15_angstrom": {"N1": [10.48, 8.27, 9.81], "N3": [9.11, 11.7, 1.86], "N5": [5.35, 3.94, 0.1], "N6": [9.32, 2.33, 3.09], "N8": [8.85, 9.37, 3.7], "N10": [0.02, 0.84, 1.44], "N12": [10.93, 4.33, 7.09], "N15": [3.12, 0.9, 8.28], "N17": [11.4, 8.58, 4.89], "N18": [7.38, 11.66, 4.02], "O21": [8.64, 3.51, 9.15], "O23": [11.15, 1.37, 7.3], "O24": [10.58, 4.58, 2.44], "O26": [10.21, 7.1, 3.01], "O28": [2.78, 11.08, 1.67], "O29": [4.02, 3.54, 8.08], "O30": [2.3, 3.99, 3.88], "O31": [11.07, 10.06, 2.74], "O32": [4.13, 5.76, 6.74], "O33": [3.92, 2.43, 1.78], "O34": [9.42, 2.66, 0.47], "O35": [1.54, 10.48, 3.8], "O36": [3.33, 7.03, 0.76], "O37": [1.27, 0.57, 10.28], "O38": [1.59, 10.58, 7.14], "O39": [4.52, 1.24, 3.92], "O40": [4.65, 9.06, 1.41], "O41": [5.83, 6.58, 0.48], "O42": [2.68, 4.45, 0.6], "O43": [1.76, 1.54, 3.43], "O44": [2.01, 7.44, 6.51], "O48": [3.87, 11.0, 5.98], "O49": [3.14, 2.37, 10.56], "O50": [9.71, 4.46, 4.8], "O51": [1.06, 6.53, 10.88], "O52": [7.86, 4.73, 3.12], "O53": [11.19, 11.17, 5.33], "O54": [8.77, 10.25, 9.9], "O56": [11.23, 10.56, 10.94], "O57": [6.39, 4.49, 7.77], "O64": [3.04, 6.43, 4.38], "O65": [4.72, 5.77, 9.33], "O67": [9.46, 9.14, 0.96], "O68": [8.15, 11.73, 7.73], "O69": [10.39, 1.55, 9.94], "Si71": [2.83, 0.91, 9.98], "Si72": [3.84, 3.3, 0.43], "Si74": [9.97, 1.64, 1.67], "Si76": [3.14, 10.88, 7.42], "Si77": [11.03, 6.09, 2.08], "Si78": [7.38, 10.07, 4.37], "Si79": [1.35, 0.28, 2.52], "Si80": [4.82, 4.92, 7.95], "Si81": [7.87, 1.31, 2.88], "Si83": [8.98, 2.33, 10.22], "Si85": [11.62, 11.23, 6.89], "Si86": [5.7, 5.46, 10.63], "Si93": [9.94, 9.59, 10.77], "Si94": [9.83, 8.07, 4.23], "Si95": [9.26, 4.03, 3.3], "Si100": [11.18, 4.53, 5.39], "Si101": [11.45, 0.73, 10.88], "Si105": [0.48, 7.1, 6.05], "Si107": [7.8, 11.36, 9.29], "Pt110": [6.59, 4.2, 1.72]}}], "notes_on_the_results": {"warnings": ["HSE06 often shares a hole between two O in silica, as at five of our six sites of Al there, where spin resonance finds it on one."]}}